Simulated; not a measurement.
{"formula": "Zr2CuSi4", "space_group": "Cmcm", "property": "surface energy and work function", "of": {"face": "(1 1 0)", "termination": "Zr, with Si at 0.24 Å, Si at 0.58 Å and Cu at 0.74 Å beneath it as cut"}, "method": {"name": "r²SCAN on a slab", "program": "dft", "known_error": "In our r²SCAN tests, work functions were 0.2 eV too low on average and up to 0.7 (37 faces of 16 crystals), and five elements' mean surface energies within 21% of measurement; compounds' are untested."}, "notes": ["The surface stress is rough: in our test on one face of a metal, it went from 0.8 to 1.9 N/m with the mesh and the thickness.", "The cut breaks 22.9 Zr–Si (2.72 to 2.97 Å), 6.6 Si–Si (2.61 Å), 3.3 Cu–Cu (2.61 Å), 3.3 Cu–Si (2.38 Å), 3.3 Zr–Cu (3.04 Å) and 3.3 Zr–Zr (3.61 Å) bonds per nm², for the two new faces together.", "The slab is bare and stoichiometric. A learned potential (PET-OMat) chose its cut and starting positions, from which r²SCAN relaxed it. A reconstruction may have been missed, and no other thickness was tried."], "structure": {"cell": {"a": 3.692, "b": 32.987, "c": 3.678}, "sites": [["Zr", "4c", 0, 0.047, 0.25], ["Zr", "4c", 0, 0.3232, 0.25], ["Cu", "4c", 0, 0.75, 0.25], ["Si", "4c", 0, 0.2043, 0.25], ["Si", "4c", 0, 0.4765, 0.25], ["Si", "4c", 0, 0.6125, 0.25], ["Si", "4c", 0, 0.8872, 0.25]], "relaxed_in": "r²SCAN", "starting_structure": "a calculated one from the Materials Project", "slab": {"atoms": 42, "thickness_A": 11.0, "surface_cell": {"a": 3.68, "b": 16.6, "gamma": 90.0}}}, "values": {"surface_energy_J_per_m2": 1.98, "work_function_eV": 3.84, "tensile_surface_stress_averaged_over_directions_N_per_m": 0.8, "outer_atoms_move_out_from_slab_middle_A": {"Zr": -0.18}}, "ground_state": {"method": "r²SCAN", "program": "dft", "energy_above_hull_meV_per_atom": 6, "magnetic_order": "none"}, "run_times": {"this_property": ["The learned potential PET-OMat, first guess at the structure, which DFT may not use (14 atoms): 9 s on 4 vCPUs (AMD EPYC).", "The learned potential PET-OMat, screening and relaxations of candidate slabs, 3 runs (at most 112 atoms): from 54 s (1 face) to 3.3 min (15 faces) on 16 vCPUs, summing to 5.5 min.", "r²SCAN relaxation in a fixed cell, 3 runs (cell with vacuum): from 14 s (14 atoms, 100 k-points, 5 steps) to 72 s (42 atoms, 30 k-points, 6 steps) on 16 vCPUs (AMD EPYC), summing to 2.5 min.", "r²SCAN single point, 6 runs: from 15 s (14 atoms, 225 k-points, cell with vacuum) to 64 s (42 atoms, 60 k-points, cell with vacuum) on 16 vCPUs (AMD EPYC), summing to 3.5 min.", "Together these used 3.1 vCPU-hours.", "These runs were for 3 cuts of its faces together."]}}